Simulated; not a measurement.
{"property": "hyperfine couplings of a paramagnetic defect, as ESR and ENDOR would see them", "host": "β-Ga₂O₃", "formula": "Ga2O3", "defect": "Zn on a site of Ga next to an interstitial Li", "symbol": "Zn_Ga–Li_i", "charge": 1, "spin_S": "1/2", "lies_on": "site 1 of Ga's 2 kinds (4 O at a mean 1.84 Å in the crystal)", "method": "Every coupling is calculated by DFT, and not measured, in the plane-wave PAW program VASP 6.6.1 (a patched build), with the tensors as in Szász, Hornos, Marsman and Gali (Phys. Rev. B 88, 075202). Each is under its method's name: the screened hybrid HSE06; DD-PBE0, an unscreened hybrid with a share of 1/ε∞ = 0.265 of exact exchange (with ε∞ from r²SCAN in our DFT code); the meta-GGA r²SCAN; or the GGA PBEsol. With less exact exchange a trapped carrier tends to spread further. The cell has 170 sites, on r²SCAN's lattice from our DFT code, with the Γ point alone, a cutoff of 435 eV and the PAW files Ga_d_GW, Li_sv_GW, O and Zn_GW. The starting structure and the spin came from an earlier search over sites, shapes and spins, in r²SCAN and HSE06 in our DFT code. HSE06 relaxed it at that spin, aiming at forces under 0.05 eV/Å. Each method was then made self-consistent at that one structure and spin, from HSE06's orbitals. The contact term includes VASP's perturbative term for the core's polarisation at O, which VASP finds with a GGA's potential in every method. It leaves out the frozen core's polarisation at Ga and Zn. The calculation is scalar-relativistic, with no spin–orbit coupling, and so has no g shift and no orbital term. It has no vibrations either. Nuclear spins, moments and abundances are from EasySpin's table, after Stone (IAEA INDC(NDS)-0658 and 0650). For Zn the quadrupole moment is from Stone's later table (INDC(NDS)-0833).", "lab_check": "For nuclei other than transition-metal guests' own, the method passed its check against 73 measured couplings of 45 centres: HSE06's median error in a coupling's size was 7%, with 65 within 30%. DD-PBE0's was 7%, r²SCAN's 10% and PBEsol's 19%. HSE06's median error in 16 measured quadrupole couplings' sizes was 8%, and 58 of 71 centres had the point group of their source's model. Signs weren't checked, and many of the measured values were read from abstracts or from others' tables. Another 8 measured centres have no finished calculation.", "known_error": "In tests in HSE06 on a few centres, the largest coupling of the atom with the most spin changed by up to 7% in a cell twice as large (5 centres, in SiC, AlN, Si₃N₄ and HfO₂), by up to 3% with a higher cutoff and finer grids (9 centres), and by under 1% when relaxed further (10). In the first two of those tests, weaker couplings changed by up to 11% and 6%. All of those were at the Γ point. For five more centres in smaller cells of InGaZnO₄, In₂O₃ and ZnO, three of them at a mean-value point, the higher cutoff and finer grids changed none by over 4%. In narrower gaps the spin reaches further, and the errors are larger: for Se⁺ in Si, in PBEsol, 512 sites on a mesh changed the nearest Si's coupling by about 20%, and a weaker one by over a factor of two. Each PAW file was tested on a few small radicals or free ions, against all-electron X2C in PySCF in the same functional, with the coupling's operator by our own code. Each isotope below has VASP's error in a for the worst test with s-like spin, and for the worst with pure p or d spin, whose a comes from polarisation alone, where there was such a test. Those errors are percentages of the all-electron HSE06 value, and a positive one lies on the side away from zero. With p or d spin, much of r²SCAN's and PBEsol's difference from HSE06 in a is this error in the core's treatment, so b and the atoms' spins compare the functionals more fairly. The field gradients weren't tested in that way. Quadrupole couplings of B, Zn, Ga, Ge and In may be somewhat off. Searching 61 defects again, with three times the random moves, found a lower state at 7 of their 183 stable charges (4%).", "definitions": "Couplings are for H = S·A·I, with the state's whole spin S, and include the sign of the isotope's magnetic moment. The isotropic part a is the contact term. The axial part b is half of the dipolar principal value of largest size, so an axial tensor has a + 2b along its axis and a − b across it. At g = 2, 28.0 MHz splits a line by 1 mT. Vzz is the electric field gradient's principal value of largest size, and η is |Vxx − Vyy|/|Vzz|. In the methods other than HSE06, b and Vzz are from the principal values whose axes lie nearest to HSE06's. An atom's spin is the net spin, in electrons, of all the space that is nearer to it than to any other atom, so a vacancy's is shared among its neighbours. The parts by angular momentum are those within its PAW sphere, which misses much of a diffuse orbital and can take in some of a neighbour's. Places are in Å from the defect's middle. They and the axes are in the Cartesian frame of the primitive cell below. A small v is a vacancy.", "notes": ["The quadrupole coupling of Li may be somewhat too large. "], "structure_in_HSE06": {"in_words": "One Zn lies on a 4-fold site of Ga, with 4 O at 1.85 to 2.02 Å and 1 Li at 2.27 Å. One Li lies between the sites, with 4 O at 1.74 to 2.12 Å, 1 Ga at 2.27 Å and 1 Zn at 2.27 Å. Those two atoms are 2.27 Å apart.", "atoms_as_element_x_y_z_spin": ["Zn 1.03 0.04 0.47 0.00", "Li -1.03 -0.04 -0.47 0.00", "O 0.43 -0.02 -1.42 0.01", "O 1.90 1.66 0.69 0.00", "O -2.17 -1.48 -0.23 0.00", "O -2.15 1.44 -0.22 0.00", "O 1.81 -1.66 0.90 0.62", "O -0.64 -0.02 1.61 0.00", "Ga -2.64 -0.01 1.14 0.00", "Ga -2.64 -1.56 -2.03 0.00", "Ga -2.62 1.52 -2.02 0.00", "O 1.26 -1.53 3.14 0.32"]}, "spin_on_all_atoms_by_element": {"HSE06": {"Ga": -0.02, "Li": 0.0, "O": 1.02, "Zn": 0.0}, "DD-PBE0": {"Ga": -0.02, "Li": 0.0, "O": 1.02, "Zn": 0.0}, "r²SCAN": {"Ga": -0.02, "Li": 0.0, "O": 1.02, "Zn": 0.01}, "PBEsol": {"Ga": -0.01, "Li": 0.0, "O": 1.0, "Zn": 0.01}}, "isotopes": {"⁶⁷Zn": {"I": "5/2", "γ/2π_MHz/T": 2.669, "Q_barn": 0.122, "natural_abundance_percent": 4.1, "tests_on_radicals": {"with s-like spin": {"all_electron_a_in_HSE06_MHz": 577, "VASP's_error_percent": {"HSE06": -2, "r²SCAN": -1, "PBEsol": 0}}, "VASP's_error_in_b_in_HSE06_percent": 3}}, "⁷Li": {"I": "3/2", "γ/2π_MHz/T": 16.548, "Q_barn": -0.04, "natural_abundance_percent": 92.41, "tests_on_radicals": {"with s-like spin": {"all_electron_a_in_HSE06_MHz": 385, "VASP's_error_percent": {"HSE06": -5, "r²SCAN": -7, "PBEsol": -4}}}}, "¹⁷O": {"I": "5/2", "γ/2π_MHz/T": -5.774, "Q_barn": -0.0256, "natural_abundance_percent": 0.038, "tests_on_radicals": {"with s-like spin": {"all_electron_a_in_HSE06_MHz": -275, "VASP's_error_percent": {"HSE06": 3, "r²SCAN": 15, "PBEsol": 6}}, "with pure p spin": {"all_electron_a_in_HSE06_MHz": -58.8, "VASP's_error_percent": {"HSE06": 5, "r²SCAN": 69, "PBEsol": 19}}, "VASP's_error_in_b_in_HSE06_percent": 2}}, "⁶⁹Ga": {"I": "3/2", "γ/2π_MHz/T": 10.248, "Q_barn": 0.171, "natural_abundance_percent": 60.108, "tests_on_radicals": {"with s-like spin": {"all_electron_a_in_HSE06_MHz": 1783, "VASP's_error_percent": {"HSE06": -1, "r²SCAN": -3, "PBEsol": 0}}, "with pure p spin": {"all_electron_a_in_HSE06_MHz": -310, "VASP's_error_percent": {"HSE06": 22, "r²SCAN": 31, "PBEsol": 5}}, "VASP's_error_in_b_in_HSE06_percent": -2}}}, "about_the_shells": "No symmetry was imposed on the runs. The approximate point group has those of the crystal's operations that keep the nearby atoms within 0.07 Å (0.2 Å in a flexible network, if its bonds match), and the main spins and their couplings within 15%, in HSE06 or on a mesh if one was run. Spins and tensors are averaged over it, since the supercell and its k-point often have less symmetry than the defect. Where they split like nuclei by more than that, the group found is too low. A shell is the nuclei of one element that lie about as far from the defect's middle and whose principal values match within about 5% of the largest, by symmetry or by chance. Its values are their mean, and its place, neighbours and axis are those of one of them. Only the defect's own atoms, those with the most spin and the most strongly coupled are given, and none that lies nearly as close to the defect's image in the next cell. The values are for one frozen structure, whose spin can be gathered on fewer atoms than ESR finds. A real centre that hops or tunnels between like distortions shows their average, and one on another of the host's sites may differ.", "approximate_point_group": "C1", "shells": [{"nucleus": "⁶⁷Zn", "count": 1, "role": "the defect's own", "place_Å": "1.03 0.04 0.47", "from_the_nearest_atom_with_the_most_spin_Å": 1.92, "neighbours": "4 O at 1.85 to 2.02 Å and 1 Li at 2.27 Å", "spin_on_each_atom": {"HSE06": 0.002, "DD-PBE0": 0.002, "r²SCAN": 0.008, "PBEsol": 0.011}, "spin_in_its_sphere_in_HSE06": {"s": -0.004, "p": -0.005, "d": 0.011}, "isotropic_a_MHz": {"HSE06": -14.0, "DD-PBE0": -14.0, "r²SCAN": -14.8, "PBEsol": -12.6}, "axial_b_MHz": {"HSE06": -1.19, "DD-PBE0": -1.16, "r²SCAN": -1.75, "PBEsol": -1.75}, "principal_values_in_HSE06_MHz": [-16.4, -12.9, -12.8], "axis_of_b_in_HSE06": "0.80 0.58 0.14", "quadrupole_coupling_eQVzz/h_MHz": {"HSE06": -20.7, "DD-PBE0": -20.7, "r²SCAN": -20.9, "PBEsol": -21.2}, "η_in_HSE06": 0.33}, {"nucleus": "⁷Li", "count": 1, "role": "the defect's own", "place_Å": "-1.03 -0.04 -0.47", "from_the_nearest_atom_with_the_most_spin_Å": 3.55, "neighbours": "4 O at 1.74 to 2.12 Å, 1 Ga at 2.27 Å and 1 Zn at 2.27 Å", "spin_on_each_atom": {"HSE06": 0.0, "DD-PBE0": 0.0, "r²SCAN": 0.0, "PBEsol": 0.0}, "isotropic_a_MHz": {"HSE06": -0.08, "DD-PBE0": -0.07, "PBEsol": -0.19}, "axial_b_MHz": {"HSE06": 0.47, "DD-PBE0": 0.48, "r²SCAN": 0.43, "PBEsol": 0.38}, "principal_values_in_HSE06_MHz": [0.87, -0.62, -0.48], "axis_of_b_in_HSE06": "0.80 -0.42 0.42", "quadrupole_coupling_eQVzz/h_MHz": {"HSE06": -0.32, "DD-PBE0": -0.32, "r²SCAN": -0.32, "PBEsol": -0.3}, "η_in_HSE06": 0.15}, {"nucleus": "¹⁷O", "count": 1, "role": "the one with the most spin in HSE06", "place_Å": "1.81 -1.66 0.90", "neighbours": "2 Ga at 1.90 to 2.01 Å and 1 Zn at 1.92 Å", "spin_on_each_atom": {"HSE06": 0.621, "DD-PBE0": 0.631, "r²SCAN": 0.55, "PBEsol": 0.468}, "spin_in_its_sphere_in_HSE06": {"s": 0.014, "p": 0.523}, "isotropic_a_MHz": {"HSE06": -80.4, "DD-PBE0": -81.8, "r²SCAN": -100, "PBEsol": -44.7}, "core's_part_of_a_in_HSE06_MHz": 85.5, "axial_b_MHz": {"HSE06": -99.5, "DD-PBE0": -101, "r²SCAN": -88.7, "PBEsol": -73.7}, "principal_values_in_HSE06_MHz": [-279, 19.4, 18.9], "axis_of_b_in_HSE06": "-0.25 0.02 0.97", "quadrupole_coupling_eQVzz/h_MHz": {"HSE06": -7.9, "DD-PBE0": -8.16, "r²SCAN": -6.19, "PBEsol": -4.03}, "η_in_HSE06": 0.39}, {"nucleus": "¹⁷O", "count": 1, "place_Å": "1.26 -1.53 3.14", "from_the_nearest_atom_with_the_most_spin_Å": 2.31, "neighbours": "3 Ga at 1.88 to 2.03 Å", "spin_on_each_atom": {"HSE06": 0.324, "DD-PBE0": 0.32, "r²SCAN": 0.325, "PBEsol": 0.31}, "spin_in_its_sphere_in_HSE06": {"s": 0.01, "p": 0.282}, "isotropic_a_MHz": {"HSE06": -67.5, "DD-PBE0": -68.6, "r²SCAN": -73.5, "PBEsol": -41.5}, "core's_part_of_a_in_HSE06_MHz": 46.7, "axial_b_MHz": {"HSE06": -54.4, "DD-PBE0": -53.8, "r²SCAN": -53.7, "PBEsol": -49.4}, "principal_values_in_HSE06_MHz": [-176, -13.2, -13.0], "axis_of_b_in_HSE06": "-0.26 0.04 0.97", "quadrupole_coupling_eQVzz/h_MHz": {"HSE06": -1.12, "DD-PBE0": -1.07, "r²SCAN": -0.96, "PBEsol": -0.51}, "η_in_HSE06": 0.4}, {"nucleus": "⁶⁹Ga", "count": 1, "place_Å": "0.74 -3.12 0.35", "from_the_nearest_atom_with_the_most_spin_Å": 1.9, "neighbours": "4 O at 1.81 to 1.90 Å", "spin_on_each_atom": {"HSE06": -0.004, "DD-PBE0": -0.004, "r²SCAN": -0.004, "PBEsol": -0.002}, "spin_in_its_sphere_in_HSE06": {"s": -0.003, "p": -0.007, "d": 0.003}, "isotropic_a_MHz": {"HSE06": -58.9, "DD-PBE0": -59.1, "r²SCAN": -60.1, "PBEsol": -46.9}, "axial_b_MHz": {"HSE06": -0.9, "DD-PBE0": -0.89, "r²SCAN": -1.07, "PBEsol": -1.26}, "principal_values_in_HSE06_MHz": [-60.7, -58.5, -57.6], "axis_of_b_in_HSE06": "-0.30 0.95 -0.05", "quadrupole_coupling_eQVzz/h_MHz": {"HSE06": 29.9, "DD-PBE0": 30.3, "r²SCAN": 27.2, "PBEsol": 25.2}, "η_in_HSE06": 0.57}, {"nucleus": "⁶⁹Ga", "count": 1, "place_Å": "3.81 -1.54 1.00", "from_the_nearest_atom_with_the_most_spin_Å": 2.01, "neighbours": "6 O at 1.92 to 2.08 Å", "spin_on_each_atom": {"HSE06": -0.005, "DD-PBE0": -0.005, "r²SCAN": -0.005, "PBEsol": -0.004}, "spin_in_its_sphere_in_HSE06": {"s": -0.003, "p": -0.005, "d": 0.001}, "isotropic_a_MHz": {"HSE06": -49.5, "DD-PBE0": -49.3, "r²SCAN": -50.5, "PBEsol": -42.1}, "axial_b_MHz": {"HSE06": -0.19, "DD-PBE0": -0.19, "r²SCAN": -0.29, "PBEsol": -0.16}, "principal_values_in_HSE06_MHz": [-49.9, -49.5, -49.1], "quadrupole_coupling_eQVzz/h_MHz": {"HSE06": 11.4, "DD-PBE0": 11.4, "r²SCAN": 11.1, "PBEsol": 11.3}, "η_in_HSE06": 0.55}, {"nucleus": "⁶⁹Ga", "count": 1, "place_Å": "2.23 0.01 3.65", "from_the_nearest_atom_with_the_most_spin_Å": 3.24, "neighbours": "4 O at 1.82 to 1.89 Å", "spin_on_each_atom": {"HSE06": -0.003, "DD-PBE0": -0.003, "r²SCAN": -0.003, "PBEsol": -0.001}, "spin_in_its_sphere_in_HSE06": {"s": -0.002, "p": -0.003, "d": 0.002}, "isotropic_a_MHz": {"HSE06": -35.3, "DD-PBE0": -34.9, "r²SCAN": -39.6, "PBEsol": -32.3}, "axial_b_MHz": {"HSE06": -0.51, "DD-PBE0": -0.49, "r²SCAN": -0.69, "PBEsol": -0.95}, "principal_values_in_HSE06_MHz": [-36.3, -35.3, -34.3], "quadrupole_coupling_eQVzz/h_MHz": {"HSE06": 24.7, "DD-PBE0": 24.8, "r²SCAN": 23.7, "PBEsol": 23.1}, "η_in_HSE06": 0.8}, {"nucleus": "⁶⁹Ga", "count": 1, "place_Å": "2.22 -3.08 3.64", "from_the_nearest_atom_with_the_most_spin_Å": 3.12, "neighbours": "4 O at 1.82 to 1.88 Å", "spin_on_each_atom": {"HSE06": -0.004, "DD-PBE0": -0.004, "r²SCAN": -0.004, "PBEsol": -0.002}, "spin_in_its_sphere_in_HSE06": {"s": -0.002, "p": -0.004, "d": 0.001}, "isotropic_a_MHz": {"HSE06": -33.4, "DD-PBE0": -32.9, "r²SCAN": -37.7, "PBEsol": -31.9}, "axial_b_MHz": {"HSE06": 0.69, "DD-PBE0": 0.68, "r²SCAN": 0.88, "PBEsol": 0.88}, "principal_values_in_HSE06_MHz": [-34.5, -33.7, -32.0], "axis_of_b_in_HSE06": "-0.25 -0.13 0.96", "quadrupole_coupling_eQVzz/h_MHz": {"HSE06": 22.6, "DD-PBE0": 22.6, "r²SCAN": 21.7, "PBEsol": 21.1}, "η_in_HSE06": 0.82}], "agreement_between_methods": {"about": "Each is against HSE06. The overlap is 1 − Σ|s − s′|/Σ(|s| + |s′|) over all atoms, and is 1 where their spins are the same. The counts and the mean are over the shells above that have a principal value of 5 MHz or more in HSE06, and the mean is of the changes' sizes, in the principal value whose axis lies nearest to that of HSE06's largest. DD-PBE0 has nearly HSE06's share of exact exchange in this host, so their agreement is little test.", "DD-PBE0": {"overlap_of_the_atoms'_spins": 0.99, "shells_with_the_same_sign_of_a": "7 of 7", "same_strongest_shell": true, "mean_change_in_the_largest_principal_value_percent": 1}, "r²SCAN": {"overlap_of_the_atoms'_spins": 0.93, "shells_with_the_same_sign_of_a": "7 of 7", "same_strongest_shell": true, "mean_change_in_the_largest_principal_value_percent": 7}, "PBEsol": {"overlap_of_the_atoms'_spins": 0.84, "shells_with_the_same_sign_of_a": "7 of 7", "same_strongest_shell": true, "mean_change_in_the_largest_principal_value_percent": 14}}, "host_crystal": {"space_group": "C2/m", "primitive_cell_Å": ["0.0000 3.0398 0.0000", "-1.3888 0.0000 5.6410", "6.1283 -1.5199 0.0022"], "supercell_matrix": [[-2, -2, -1], [-4, 1, 0], [1, -1, -2]], "nearest_image_Å": 12.6}, "run_times": ["a rough start in PBEsol or PBEsol+U, an HSE06 relaxation, and the couplings in HSE06 and then in the three other methods, in VASP (171 atoms): 7,089 s on 32 vCPUs (AMD EPYC)."]}